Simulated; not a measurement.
{"subject": "Diffusion of H as an interstitial along the coincidence interface of B20 CoSi(001) with O-terminated α-quartz SiO2(0001)", "series": ["Interstitials diffusing along the coincidence interface of B20 CoSi(001) with O-terminated α-quartz SiO2(0001), in which the moving element changes", "Diffusion of H as an interstitial along interfaces of CoSi (B20), in which the liner or cap changes"], "method": "Plane-wave PAW r²SCAN, at a cutoff of 540 eV, with no spin–orbit coupling, zero-point energy, tunnelling or entropy. The periodic cell has 281 sites and one defect, 8.8 Å from its images. Its size is fixed, as are the atoms at its second interface, 11.4 Å away. The perfect crystal's cell has 128 sites, and meshes that are about as dense. A learned potential proposed the defect's forms and the hops between them, some of several atoms at once, from 4.5 Å into the CoSi, where heights are negative, to 1.0 Å beyond the interface. The guest wasn't tried on the sites of the SiO2 or inside that, where it may lie lower. An optimiser of ours then relaxed on r²SCAN's forces the forms that might be lowest, and the forms and saddles of the lowest routes, aiming at 0.03 eV/Å, on 3 k-points and with a Gaussian smearing of 0.25 eV. Those runs had no spin. For some lesser hop it found only a path that stays under the route's top, and no saddle. Hops in which atoms pass from site to site in a ring round the cell, or that take an antisite about half its width from the rest of the defect, were left out. Each relaxed hop was traced from end to end, in steps that move no atom by more than about 0.7 Å, so a short one may have no points but its ends and its top. No frequencies were calculated. Each energy is a single point on 18 k-points, with a search for lower electronic states, extrapolated from a smearing of 0.15 eV. There the program solves a few k-points and interpolates to the rest, and the search's trials take a coarser mesh. The other methods are such single points on r²SCAN's deciding structures, on 18 k-points, scaled to their own volume of CoSi: PBEsol (510 eV, lengths × 1.0007) and RPBE (510 eV, lengths × 1.0174). Lengths, charges and moments are r²SCAN's. A route is a chain of hops that carries H on without end, at least partly along the named direction, and its migration barrier is its highest point over that defect's lowest form. Each migration barrier counts from the lowest state in its own cell, so where the interface binds the mover it can have a higher one than the crystal and still carry more.", "known_errors": "In random cases without a gap, a second search, twice as hard and on another potential, changed the easiest direction's value by 0.03 eV on average (2% of the mean value), and by over 0.1 eV in 4 of 32, and the other direction's by 0.02 eV on average (1% of the mean value), and by over 0.1 eV in 3 of 32. In tests, mostly of metals' grain boundaries, a new search in a cell of about twice the area changed the easiest direction's value by 0.15 eV on average (8% of the mean value), and by over 0.1 eV in 7 of 12, and the other direction's by 0.13 eV on average (6% of the mean value), and by over 0.1 eV in 3 of 11. One ordered boundary or interface at 0 K isn't a real one, which is more disordered and has many routes.", "lab_check": "This sort missed its lab check, of activation energies along wires' interfaces. Differences between liners or caps were off by 0.39 eV, or 128% of their measured size. Real liners and caps are often amorphous, and ours are crystals.", "clean_interface": {"method": "r²SCAN", "surface_cells_of_wire_and_partner": [8, 7], "angle_between_their_shortest_lattice_vectors_deg": 0.0, "wire_strain_percent": 0, "partner_principal_strains_percent": [2.9, 1.8], "wire_thickness_A": 11.4, "partner_thickness_A": 11.0, "wire_atoms_in_a_full_layer": 32, "wire_atoms_added_at_the_interface": 2, "wires_outer_layers": [{"atoms": 34, "spacing_from_the_partners_first_layer_A": 1.99}], "pairs_across_the_interface": {"Co-O": {"shortest_A": 1.89, "within_2.3_A": {"pairs_per_nm2": 2.6, "mean_A": 2.13}}, "Co-Si": {"shortest_A": 3.05}, "Si-O": {"shortest_A": 1.63, "within_2.12_A": {"pairs_per_nm2": 9.1, "mean_A": 1.69}}, "Si-Si": {"shortest_A": 2.9}}, "work_of_parting_one_layer_within_the_wire_J_m2": 3.19, "partner": "Every layer of it has distorted, by 0.24 to 0.76 Å.", "doubts": ["Some of these results are doubtful; see the notes after them."], "found_by": "learned potentials' searches over translations and the number of the wire's formula units, with the lowest forms relaxed in r²SCAN. The orientation and termination were chosen, and the interface was kept sharp.", "antisites": "The clean interface already has Si on a site of the crystal's Co (0.2 Å from the plane) and Co on a site of the crystal's Si (1.7 Å from the plane). Sites here are named by their atoms in the clean cell. So a guest or vacancy in such an atom's place is really on the other sublattice, and its binding includes that antisite's removal, while the other element in its place restores the crystal's order.", "notes_on_the_results": {"doubts": ["It has an electronic state 2.21 eV a cell below the one in which it was relaxed."]}}, "doubts": ["Some of these results are doubtful; see the notes after them."], "in_the_perfect_crystal": [{"defect": "H as an interstitial", "searched": {"PET-MAD": {"starts": 31, "forms": 3, "paths": 49}, "r²SCAN": {"forms": 1, "paths": 1, "further_tops_looked_at": 8}}, "forms": [{"form": "A", "H": {"neighbours_A": {"Co": [1.65, 1.65, 1.65]}, "next_atom_beyond_those_A": 2.07, "Voronoi_volume_A3": 6.2, "Bader_charge_e": -0.28}, "over_the_lowest_form_eV": {"r²SCAN": 0.0}}], "main_hops": [{"hop": 1, "between_forms": ["A", "A"], "atoms_that_move_A": [["H", 2.86]], "H_at_the_top": {"neighbours_A": {"Co": [1.44, 2.0], "Si": [1.65, 1.72]}, "next_atom_beyond_those_A": 2.38, "Voronoi_volume_A3": 6.6, "Bader_charge_e": -0.59}, "top_over_its_two_ends_eV": {"r²SCAN": [0.95, 0.95]}, "top_over_the_lowest_form_eV": {"r²SCAN": 0.95}}], "lowest_route_in_any_direction": {"hops_in_a_repeat": 2, "repeat_A": 4.38, "highest_hop": 1, "migration_barrier_eV": {"r²SCAN": 0.95, "PBEsol": 0.98, "RPBE": 0.86}}}], "at_the_interface": [{"defect": "H as an interstitial", "searched": {"PET-MAD": {"starts": 224, "forms": 78, "paths": 478}, "r²SCAN": {"forms": 24, "paths": 8, "further_tops_looked_at": 19}}, "forms": [{"form": "A", "H": {"height_A": -0.6, "neighbours_A": {"Co": [1.58, 1.63]}, "next_atom_beyond_those_A": 2.3, "Voronoi_volume_A3": 10.9, "Bader_charge_e": -0.25, "moment_muB": -0.01}, "over_the_lowest_form_eV": {"r²SCAN": 0.0}}, {"form": "B", "H": {"height_A": -0.67, "neighbours_A": {"Co": [1.66, 1.72, 1.72]}, "next_atom_beyond_those_A": 2.39, "Voronoi_volume_A3": 10.9, "Bader_charge_e": -0.29, "moment_muB": -0.0}, "over_the_lowest_form_eV": {"r²SCAN": 0.04}}, {"form": "C", "H": {"height_A": -0.56, "neighbours_A": {"Co": [1.61, 1.71], "Si": [1.98]}, "next_atom_beyond_those_A": 2.32, "Voronoi_volume_A3": 12.0, "Bader_charge_e": -0.29, "moment_muB": 0.0}, "over_the_lowest_form_eV": {"r²SCAN": 0.31}}, {"form": "D", "H": {"height_A": -0.11, "neighbours_A": {"Co": [1.48]}, "next_atom_beyond_those_A": 2.05, "Voronoi_volume_A3": 14.3, "Bader_charge_e": -0.18, "moment_muB": 0.0}, "over_the_lowest_form_eV": {"r²SCAN": 0.46}}, {"form": "E", "H": {"height_A": -0.62, "neighbours_A": {"Co": [1.57, 1.74], "Si": [1.94]}, "next_atom_beyond_those_A": 2.42, "Voronoi_volume_A3": 10.8, "Bader_charge_e": -0.35, "moment_muB": -0.01}, "atoms_between_sites": ["H", "Si"], "host_atoms_well_off_their_sites": 1, "over_the_lowest_form_eV": {"r²SCAN": 0.53}}, {"form": "F", "H": {"height_A": -1.78, "neighbours_A": {"Co": [1.61, 1.61], "Si": [1.9]}, "next_atom_beyond_those_A": 2.31, "Voronoi_volume_A3": 8.9, "Bader_charge_e": -0.31, "moment_muB": -0.01}, "over_the_lowest_form_eV": {"r²SCAN": 0.75}}], "main_hops": [{"hop": 1, "between_forms": ["E", "A"], "atoms_that_move_A": [["H", 1.79]], "H_at_the_top": {"height_A": -0.47, "neighbours_A": {"Co": [1.52], "Si": [1.82]}, "next_atom_beyond_those_A": 2.16, "Voronoi_volume_A3": 11.5, "Bader_charge_e": -0.43, "moment_muB": -0.0}, "top_over_its_two_ends_eV": {"r²SCAN": [-0.18, 0.34]}, "top_over_the_lowest_form_eV": {"r²SCAN": 0.34}}, {"hop": 2, "between_forms": ["E", "D"], "atoms_that_move_A": [["H", 1.94], ["Si", 0.92]], "H_at_the_top": {"height_A": -0.4, "neighbours_A": {"Co": [1.49]}, "next_atom_beyond_those_A": 2.07, "Voronoi_volume_A3": 11.5, "Bader_charge_e": -0.21, "moment_muB": 0.0}, "top_over_its_two_ends_eV": {"r²SCAN": [0.17, 0.24]}, "top_over_the_lowest_form_eV": {"r²SCAN": 0.7}}, {"hop": 3, "between_forms": ["F", "D"], "atoms_that_move_A": [["H", 2.95]], "H_at_the_top": {"height_A": -1.13, "neighbours_A": {"Co": [1.56], "Si": [1.76]}, "next_atom_beyond_those_A": 2.08, "Voronoi_volume_A3": 10.3, "Bader_charge_e": -0.37, "moment_muB": -0.01}, "top_over_its_two_ends_eV": {"r²SCAN": [0.18, 0.46]}, "top_over_the_lowest_form_eV": {"r²SCAN": 0.92}}, {"hop": 4, "between_forms": ["F", "C"], "atoms_that_move_A": [["H", 2.58]], "H_at_the_top": {"height_A": -1.4, "neighbours_A": {"Co": [1.51]}, "next_atom_beyond_those_A": 1.96, "Voronoi_volume_A3": 10.7, "Bader_charge_e": -0.27, "moment_muB": -0.01}, "top_over_its_two_ends_eV": {"r²SCAN": [0.21, 0.65]}, "top_over_the_lowest_form_eV": {"r²SCAN": 0.96}}], "lowest_route_along_[100]": {"hops_in_a_repeat": 5, "repeat_A": {"[100]": 8.76, "[010]": 0.0}, "highest_hop": 4, "migration_barrier_eV": {"r²SCAN": 0.96, "PBEsol": 0.8, "RPBE": 0.79}}, "lowest_route_along_[010]": "None was finished."}], "result": {"in the perfect crystal": {"migration_barrier_eV": {"r²SCAN": 0.95, "PBEsol": 0.98, "RPBE": 0.86}}, "along [100]": {"migration_barrier_eV": {"r²SCAN": 0.96, "PBEsol": 0.8, "RPBE": 0.79}}, "segregation_energy_eV_negative_if_bound": {"r²SCAN": -1.26, "PBEsol": -1.24, "RPBE": -1.23}, "easiest_top_over_the_lowest_state_in_the_perfect_crystal_eV": {"r²SCAN": -0.3, "PBEsol": -0.43, "RPBE": -0.44}, "easiest_direction_less_the_perfect_crystal_eV": {"r²SCAN": 0.01, "PBEsol": -0.18, "RPBE": -0.07}, "agreement": "In PBEsol and RPBE the migration barrier is lower along the interface. In r²SCAN the difference is within 0.05 eV of zero. They span 0.19 eV, or 106% of the largest.", "with_the_segregation_energy_counted": {"about": "That difference plus the segregation energy is the change in the activation energy of the flux that this defect carries, while it's dilute and in equilibrium with the perfect crystal. A strongly bound one soon fills its sites, and then gains less. Another defect may carry more.", "easiest_direction_less_the_perfect_crystal_eV": {"r²SCAN": -1.25, "PBEsol": -1.41, "RPBE": -1.3}, "agreement": "The methods agree on the sign. In r²SCAN, PBEsol and RPBE that flux has a lower activation energy along the interface. They span 0.16 eV, or 11% of the largest."}, "log10_rates": {"about": "The common logarithm of (kT/h) exp(−E/kT), per second, with that migration barrier as E. The prefactor is assumed, and entropies and correlation are left out, so it may be off by a few powers of ten. It's for a defect that is already there.", "at_100_C": {"easiest direction": {"r²SCAN": -0.1, "PBEsol": 2.1, "RPBE": 2.2, "spread": 2.3}, "perfect crystal": {"r²SCAN": 0.1, "PBEsol": -0.3, "RPBE": 1.3, "spread": 1.6}}, "at_400_C": {"easiest direction": {"r²SCAN": 6.0, "PBEsol": 7.2, "RPBE": 7.2, "spread": 1.2}, "perfect crystal": {"r²SCAN": 6.0, "PBEsol": 5.8, "RPBE": 6.7, "spread": 0.9}}}}, "structures": {"of": "H as an interstitial, at the interface, relaxed in r²SCAN", "cell_A": [[8.7644, 0.0, 0.0], [-4.3822, 17.5288, 0.0], [0.4487, 0.4788, 22.386]], "interface_at_z_A": 11.19, "symbols": "Co Co Co Co Co Co Co Co Si Si Si Si Si Si Si Si Si Si Si Si Si Si Si Si Co Co Co Co Co Co Co Co Si Si Si Si Si Si Si O O O O O O O O O O O O O O Co Co Co Co Co Co Co Co Si Si Si Si Si Si Si Si Si Si Si Si Si Si Si Si Co Co Co Co Co Co Co Co Co Co Co Co Co Co Co Co Si Si Si Si Si Si Si Si Si Si Si Si Si Si Si Si Co Co Co Co Co Co Co Co Co Co Co Co Co Co Co Co Si Si Si Si Si Si Si Si Si Si Si Si Si Si Si Si Co Co Co Co Co Co Co Co Co Co Co Co Co Co Co Co Si Si Si Si Si Si Si Si Si Si Si Si Si Si Si Si Co Co Co Co Co Co Co Co O O O O O O O O O O O O O O Si Si Si Si Si Si Si O O O O O O O O O O O O O O Si Si Si Si Si Si Si O O O O O O O O O O O O O O Si Si Si Si Si Si Si O O O O O O O O O O O O O O Si Si Si Si Si Si Si O O O O O O O O O O O O O O Si Co H", "lowest_form_A": [[6.09, 0.32, 0.77], [6.08, 4.74, 0.55], [6.12, 9.21, 0.72], [-2.66, 13.54, 0.8], [1.72, 0.31, 0.61], [1.71, 4.81, 0.56], [1.74, 9.0, 0.38], [1.7, 13.53, 0.73], [0.9, 15.66, 0.51], [4.96, 2.11, 0.06], [5.24, 7.02, 0.19], [-2.28, 12.12, 22.08], [-3.54, 15.67, 0.5], [0.88, 2.58, 0.45], [0.78, 6.86, 0.58], [0.8, 11.45, 0.41], [8.27, 0.21, 1.28], [-0.5, 4.6, 1.25], [-0.51, 8.98, 1.32], [-0.5, 13.46, 1.44], [3.87, 0.14, 1.44], [3.84, 4.6, 1.36], [3.88, 9.06, 1.36], [3.88, 13.31, 1.33], [3.03, 15.62, 1.56], [7.42, 2.46, 1.52], [-1.41, 6.84, 1.45], [-1.29, 11.28, 1.37], [-1.38, 15.61, 1.59], [3.06, 2.44, 1.38], [3.08, 6.92, 1.45], [2.89, 11.21, 1.54], [-2.71, 14.77, 20.3], [5.92, 9.87, 20.24], [5.9, 5.01, 20.36], [1.41, 17.56, 20.33], [1.66, 12.05, 20.29], [1.94, 6.84, 20.29], [1.78, 1.91, 20.29], [-2.03, 13.55, 21.18], [6.08, 8.74, 21.4], [6.09, 3.86, 21.54], [1.16, 16.25, 21.25], [1.64, 10.84, 21.44], [2.26, 5.49, 21.06], [2.32, 0.68, 21.15], [5.6, 11.29, 20.96], [5.63, 6.3, 21.34], [5.6, 1.4, 21.22], [1.35, 13.19, 21.42], [1.5, 8.0, 21.43], [0.96, 2.95, 21.24], [5.34, 15.82, 21.3], [0.81, 14.72, 2.84], [5.19, 1.59, 2.74], [5.18, 5.95, 2.69], [5.2, 10.34, 2.79], [5.15, 14.71, 2.78], [0.84, 1.57, 2.68], [0.84, 5.94, 2.71], [0.76, 10.29, 2.7], [1.69, 16.94, 2.81], [6.03, 3.79, 2.65], [6.04, 8.17, 2.73], [-2.73, 12.51, 2.78], [-2.72, 16.94, 2.78], [1.7, 3.8, 2.69], [1.69, 8.2, 2.69], [1.66, 12.57, 2.79], [3.04, 14.73, 3.64], [7.44, 1.59, 3.57], [-1.33, 5.95, 3.53], [-1.35, 10.36, 3.55], [-1.35, 14.74, 3.64], [3.05, 1.59, 3.56], [3.06, 5.98, 3.54], [3.04, 10.35, 3.59], [3.94, 16.89, 3.67], [-0.41, 3.73, 3.59], [-0.44, 8.1, 3.62], [-0.46, 12.48, 3.67], [-0.45, 16.88, 3.7], [3.93, 3.72, 3.6], [3.94, 8.12, 3.64], [3.92, 12.48, 3.69], [6.12, 0.26, 4.95], [6.12, 4.63, 4.86], [6.1, 9.02, 4.9], [-2.65, 13.41, 4.94], [1.74, 0.28, 4.93], [1.75, 4.64, 4.87], [1.73, 9.03, 4.89], [1.74, 13.4, 4.97], [0.87, 15.56, 5.04], [5.25, 2.4, 4.94], [5.25, 6.76, 4.92], [5.25, 11.17, 4.99], [-3.53, 15.56, 5.01], [0.87, 2.4, 4.95], [0.88, 6.78, 4.93], [0.86, 11.16, 4.97], [8.24, 0.21, 5.81], [-0.5, 4.6, 5.72], [-0.53, 8.98, 5.74], [-0.5, 13.37, 5.81], [3.86, 0.22, 5.84], [3.88, 4.58, 5.74], [3.87, 8.98, 5.77], [3.87, 13.36, 5.82], [3.0, 15.62, 5.88], [7.39, 2.46, 5.79], [-1.38, 6.82, 5.77], [-1.37, 11.22, 5.85], [-1.39, 15.64, 5.86], [3.01, 2.43, 5.84], [3.01, 6.83, 5.8], [2.97, 11.22, 5.86], [0.84, 14.69, 7.16], [5.18, 1.52, 7.08], [5.2, 5.9, 7.06], [5.17, 10.28, 7.11], [5.17, 14.71, 7.15], [0.77, 1.55, 7.09], [0.83, 5.9, 7.07], [0.82, 10.24, 7.07], [1.65, 16.94, 7.32], [6.08, 3.73, 7.18], [6.06, 8.14, 7.1], [-2.72, 12.53, 7.19], [-2.72, 16.93, 7.22], [1.69, 3.74, 7.12], [1.7, 8.13, 7.14], [1.67, 12.49, 7.37], [2.99, 14.68, 7.95], [7.36, 1.54, 7.92], [-1.3, 5.99, 7.92], [-1.24, 10.42, 8.03], [-1.35, 14.66, 7.85], [3.12, 1.59, 8.07], [3.04, 5.94, 7.93], [3.0, 10.29, 7.94], [3.89, 16.93, 8.06], [-0.43, 3.77, 7.95], [-0.45, 8.09, 7.93], [-0.53, 12.58, 8.03], [-0.5, 16.86, 8.22], [3.94, 3.74, 7.92], [3.9, 8.07, 8.05], [3.93, 12.47, 8.01], [5.42, 0.81, 9.67], [6.17, 4.72, 9.21], [6.15, 9.05, 9.17], [-2.71, 13.35, 9.33], [1.61, 0.35, 9.25], [1.71, 4.64, 9.26], [1.78, 8.92, 9.39], [1.97, 13.38, 9.57], [1.7, 14.77, 11.27], [5.72, 2.17, 11.4], [5.31, 6.8, 9.33], [5.26, 11.12, 9.44], [-2.53, 15.68, 9.73], [0.77, 2.43, 9.51], [0.84, 6.8, 9.42], [1.58, 10.02, 11.4], [3.54, 17.86, 10.13], [-0.5, 4.73, 10.16], [-0.49, 9.12, 9.99], [-0.86, 12.5, 10.39], [-0.95, 17.77, 10.51], [4.04, 4.68, 9.92], [4.03, 9.04, 10.14], [4.09, 12.96, 10.55], [4.09, 15.04, 9.8], [7.22, 2.62, 9.83], [-1.31, 6.99, 10.13], [0.7, 11.11, 9.46], [1.83, 16.02, 9.46], [3.05, 2.52, 10.1], [2.98, 6.68, 10.22], [2.96, 11.09, 9.97], [4.3, 12.78, 12.18], [4.05, 8.08, 11.58], [4.29, 2.8, 12.0], [0.17, 15.02, 11.93], [0.14, 9.92, 12.23], [0.2, 4.94, 11.88], [3.86, 17.7, 11.76], [-1.23, 12.12, 11.97], [7.14, 6.81, 11.99], [6.53, 1.89, 12.8], [2.54, 14.7, 12.67], [2.52, 9.77, 12.75], [2.53, 4.53, 12.8], [-1.14, 17.21, 12.07], [-0.55, 11.14, 13.07], [-0.69, 5.97, 12.93], [7.88, 1.01, 13.1], [3.66, 13.73, 13.32], [3.61, 8.63, 13.07], [3.65, 3.5, 13.34], [-0.47, 16.07, 13.01], [4.79, 14.67, 13.94], [4.86, 9.29, 13.82], [4.76, 4.31, 14.14], [0.64, 16.8, 13.91], [0.54, 12.01, 13.88], [0.45, 6.82, 13.69], [0.34, 1.96, 13.59], [-1.57, 10.42, 14.07], [7.33, 4.99, 13.97], [3.14, 17.54, 14.32], [3.01, 12.8, 14.46], [2.99, 7.44, 13.96], [2.91, 2.37, 14.2], [-1.45, 15.23, 13.97], [-2.66, 14.65, 14.87], [6.03, 9.65, 14.85], [6.13, 4.56, 14.96], [1.77, 17.08, 15.03], [1.63, 12.23, 15.06], [1.63, 7.07, 14.76], [1.43, 2.06, 14.79], [-2.39, 13.15, 15.44], [6.56, 8.29, 15.54], [6.54, 3.2, 15.72], [2.08, 15.72, 15.82], [1.98, 10.82, 15.75], [1.87, 5.75, 15.64], [1.49, 0.63, 15.52], [5.52, 10.67, 15.99], [5.86, 5.76, 16.0], [5.63, 0.72, 16.02], [1.05, 13.29, 16.14], [1.2, 8.3, 15.72], [1.08, 3.23, 15.84], [-2.95, 15.58, 16.14], [5.88, 12.12, 16.61], [6.11, 7.21, 16.67], [6.0, 2.11, 16.79], [1.48, 14.67, 16.89], [1.48, 9.59, 16.64], [1.44, 4.57, 16.66], [-3.01, 17.08, 16.71], [4.53, 12.63, 17.32], [4.72, 7.69, 17.34], [4.7, 2.7, 17.52], [0.16, 15.32, 17.55], [0.1, 10.0, 17.37], [0.1, 4.98, 17.47], [4.36, 17.24, 17.51], [-1.68, 11.96, 17.7], [7.28, 7.08, 17.78], [7.2, 1.85, 17.84], [2.62, 14.35, 18.0], [2.62, 9.27, 17.73], [2.7, 4.39, 17.66], [-1.7, 17.27, 17.64], [-0.64, 10.96, 18.43], [-0.54, 6.01, 18.55], [8.17, 0.79, 18.58], [3.78, 13.37, 18.54], [3.82, 8.46, 18.43], [3.78, 3.57, 18.53], [-0.67, 16.36, 18.48], [4.9, 14.19, 19.34], [4.73, 9.52, 19.23], [4.75, 4.63, 19.33], [0.35, 17.43, 19.13], [0.46, 11.84, 19.24], [0.66, 6.79, 19.29], [0.7, 1.55, 19.13], [-1.44, 10.01, 19.46], [7.3, 5.19, 19.59], [2.91, 17.58, 19.72], [3.05, 12.27, 19.5], [3.21, 7.39, 19.46], [3.05, 2.63, 19.58], [-1.5, 15.44, 19.5], [1.9, 5.11, 11.41], [-0.41, 14.64, 9.86], [1.42, 17.11, 10.59]], "top_of_the_easiest_route_A": [[6.09, 0.32, 0.77], [6.08, 4.74, 0.55], [6.12, 9.21, 0.72], [-2.66, 13.54, 0.8], [1.72, 0.31, 0.61], [1.71, 4.81, 0.56], [1.74, 9.0, 0.38], [1.7, 13.53, 0.73], [0.9, 15.66, 0.51], [4.96, 2.11, 0.06], [5.24, 7.02, 0.19], [-2.28, 12.12, 22.08], [-3.54, 15.67, 0.5], [0.88, 2.58, 0.45], [0.78, 6.86, 0.58], [0.8, 11.45, 0.41], [8.27, 0.21, 1.28], [-0.5, 4.6, 1.25], [-0.51, 8.98, 1.32], [-0.5, 13.46, 1.44], [3.87, 0.14, 1.44], [3.84, 4.6, 1.36], [3.88, 9.06, 1.36], [3.88, 13.31, 1.33], [3.03, 15.62, 1.56], [7.42, 2.46, 1.52], [-1.41, 6.84, 1.45], [-1.29, 11.28, 1.37], [-1.38, 15.61, 1.59], [3.06, 2.44, 1.38], [3.08, 6.92, 1.45], [2.89, 11.21, 1.54], [-2.71, 14.77, 20.3], [5.92, 9.87, 20.24], [5.9, 5.01, 20.36], [1.41, 17.56, 20.33], [1.66, 12.05, 20.29], [1.94, 6.84, 20.29], [1.78, 1.91, 20.29], [-2.03, 13.55, 21.18], [6.08, 8.74, 21.4], [6.09, 3.86, 21.54], [1.16, 16.25, 21.25], [1.64, 10.84, 21.44], [2.26, 5.49, 21.06], [2.32, 0.68, 21.15], [5.6, 11.29, 20.96], [5.63, 6.3, 21.34], [5.6, 1.4, 21.22], [1.35, 13.19, 21.42], [1.5, 8.0, 21.43], [0.96, 2.95, 21.24], [5.34, 15.82, 21.3], [0.8, 14.73, 2.84], [5.19, 1.59, 2.74], [5.19, 5.96, 2.68], [5.2, 10.34, 2.79], [5.15, 14.71, 2.79], [0.84, 1.57, 2.69], [0.84, 5.94, 2.71], [0.76, 10.29, 2.7], [1.69, 16.94, 2.82], [6.04, 3.79, 2.65], [6.04, 8.18, 2.73], [-2.74, 12.52, 2.78], [-2.72, 16.94, 2.79], [1.71, 3.8, 2.69], [1.69, 8.2, 2.69], [1.66, 12.57, 2.79], [3.04, 14.74, 3.64], [7.44, 1.59, 3.57], [-1.33, 5.95, 3.52], [-1.36, 10.36, 3.54], [-1.35, 14.74, 3.65], [3.05, 1.59, 3.56], [3.07, 5.98, 3.54], [3.04, 10.36, 3.58], [3.94, 16.89, 3.68], [-0.4, 3.73, 3.59], [-0.44, 8.1, 3.62], [-0.46, 12.48, 3.67], [-0.45, 16.88, 3.7], [3.94, 3.72, 3.6], [3.94, 8.12, 3.63], [3.91, 12.48, 3.69], [6.14, 0.27, 4.96], [6.14, 4.63, 4.85], [6.1, 9.03, 4.89], [-2.67, 13.41, 4.95], [1.74, 0.28, 4.94], [1.76, 4.64, 4.86], [1.73, 9.04, 4.88], [1.73, 13.4, 4.97], [0.87, 15.57, 5.03], [5.27, 2.4, 4.94], [5.26, 6.77, 4.91], [5.24, 11.18, 4.99], [-3.54, 15.56, 5.02], [0.88, 2.4, 4.95], [0.89, 6.78, 4.92], [0.85, 11.17, 4.96], [8.25, 0.22, 5.83], [-0.49, 4.6, 5.72], [-0.53, 8.98, 5.74], [-0.52, 13.37, 5.81], [3.87, 0.22, 5.84], [3.9, 4.59, 5.72], [3.87, 8.98, 5.77], [3.86, 13.36, 5.83], [2.99, 15.64, 5.9], [7.41, 2.46, 5.81], [-1.37, 6.82, 5.76], [-1.39, 11.23, 5.85], [-1.4, 15.64, 5.87], [3.02, 2.44, 5.82], [3.02, 6.83, 5.79], [2.97, 11.23, 5.86], [0.81, 14.69, 7.13], [5.22, 1.54, 7.07], [5.22, 5.92, 7.05], [5.16, 10.29, 7.12], [5.14, 14.72, 7.17], [0.77, 1.54, 7.1], [0.85, 5.91, 7.05], [0.81, 10.24, 7.06], [1.68, 16.96, 7.32], [6.11, 3.74, 7.16], [6.07, 8.15, 7.09], [-2.74, 12.55, 7.21], [-2.73, 16.92, 7.22], [1.71, 3.75, 7.1], [1.7, 8.13, 7.13], [1.63, 12.48, 7.35], [2.93, 14.64, 7.94], [7.4, 1.58, 8.01], [-1.28, 6.0, 7.9], [-1.24, 10.42, 8.03], [-1.39, 14.68, 7.88], [3.18, 1.63, 8.03], [3.07, 5.96, 7.92], [2.99, 10.28, 7.93], [3.89, 16.93, 8.23], [-0.39, 3.79, 7.94], [-0.44, 8.09, 7.93], [-0.55, 12.6, 8.04], [-0.44, 16.86, 8.19], [3.96, 3.76, 7.9], [3.91, 8.07, 8.04], [3.89, 12.48, 8.02], [5.71, 0.72, 9.6], [6.2, 4.74, 9.18], [6.15, 9.04, 9.17], [-2.77, 13.36, 9.36], [1.77, 0.39, 9.21], [1.74, 4.66, 9.24], [1.77, 8.9, 9.38], [1.86, 13.25, 9.63], [1.65, 14.65, 11.3], [5.77, 2.06, 11.37], [5.32, 6.8, 9.32], [5.24, 11.11, 9.45], [-2.75, 15.7, 9.74], [0.84, 2.46, 9.49], [0.85, 6.8, 9.41], [1.6, 9.99, 11.41], [3.11, 17.1, 10.45], [-0.46, 4.75, 10.17], [-0.49, 9.11, 9.99], [-0.85, 12.55, 10.38], [-0.74, 17.66, 10.43], [4.07, 4.68, 9.91], [4.03, 9.02, 10.14], [4.05, 12.87, 10.62], [3.92, 14.93, 9.83], [7.22, 2.75, 9.86], [-1.3, 6.99, 10.13], [0.68, 11.08, 9.44], [1.61, 15.84, 9.4], [3.12, 2.53, 10.09], [3.01, 6.68, 10.22], [2.92, 11.05, 9.98], [4.29, 12.72, 12.25], [4.05, 8.06, 11.57], [4.31, 2.66, 11.97], [0.15, 14.96, 11.98], [0.14, 9.94, 12.22], [0.26, 4.95, 11.88], [3.79, 17.52, 11.88], [-1.2, 12.15, 11.96], [7.16, 6.78, 11.98], [6.57, 1.84, 12.8], [2.5, 14.63, 12.7], [2.5, 9.71, 12.77], [2.58, 4.46, 12.76], [-1.03, 17.22, 12.02], [-0.54, 11.16, 13.06], [-0.65, 5.96, 12.93], [7.89, 0.96, 13.16], [3.66, 13.7, 13.36], [3.63, 8.6, 13.07], [3.7, 3.42, 13.29], [-0.45, 16.08, 13.02], [4.79, 14.67, 13.93], [4.88, 9.29, 13.79], [4.84, 4.24, 14.05], [0.67, 16.79, 13.92], [0.56, 12.01, 13.88], [0.48, 6.83, 13.68], [0.39, 1.89, 13.56], [-1.56, 10.43, 14.06], [7.4, 4.97, 13.98], [3.15, 17.57, 14.43], [3.02, 12.8, 14.53], [3.03, 7.41, 13.99], [2.95, 2.33, 14.2], [-1.47, 15.3, 13.99], [-2.67, 14.66, 14.87], [6.04, 9.65, 14.83], [6.16, 4.54, 14.93], [1.76, 17.07, 15.08], [1.63, 12.22, 15.08], [1.65, 7.06, 14.77], [1.47, 2.02, 14.78], [-2.39, 13.16, 15.43], [6.56, 8.29, 15.53], [6.54, 3.19, 15.72], [2.07, 15.7, 15.86], [1.97, 10.81, 15.76], [1.87, 5.72, 15.63], [1.51, 0.61, 15.52], [5.52, 10.68, 15.96], [5.84, 5.76, 15.94], [5.59, 0.71, 16.06], [1.03, 13.28, 16.16], [1.22, 8.28, 15.73], [1.09, 3.21, 15.81], [-2.98, 15.57, 16.16], [5.89, 12.12, 16.6], [6.11, 7.19, 16.64], [6.0, 2.1, 16.8], [1.47, 14.64, 16.91], [1.48, 9.57, 16.65], [1.44, 4.55, 16.65], [-3.01, 17.07, 16.72], [4.54, 12.62, 17.33], [4.74, 7.67, 17.33], [4.71, 2.71, 17.54], [0.16, 15.3, 17.57], [0.1, 9.97, 17.39], [0.11, 4.95, 17.47], [4.36, 17.24, 17.51], [-1.66, 11.94, 17.67], [7.29, 7.04, 17.74], [7.2, 1.85, 17.84], [2.61, 14.32, 18.01], [2.64, 9.26, 17.73], [2.69, 4.37, 17.65], [-1.71, 17.25, 17.65], [-0.63, 10.96, 18.43], [-0.53, 5.99, 18.53], [8.17, 0.79, 18.58], [3.79, 13.36, 18.55], [3.83, 8.44, 18.43], [3.78, 3.58, 18.54], [-0.67, 16.36, 18.49], [4.9, 14.19, 19.34], [4.74, 9.51, 19.23], [4.74, 4.64, 19.33], [0.35, 17.43, 19.13], [0.46, 11.84, 19.23], [0.66, 6.78, 19.28], [0.7, 1.55, 19.13], [-1.43, 10.01, 19.47], [7.3, 5.18, 19.59], [2.91, 17.58, 19.73], [3.06, 12.26, 19.51], [3.21, 7.39, 19.46], [3.05, 2.63, 19.58], [-1.5, 15.44, 19.51], [1.95, 5.1, 11.4], [-0.55, 14.75, 9.9], [-3.99, 18.1, 9.8]]}, "notes_on_the_results": {"doubts": ["For H as an interstitial, at the interface: in r²SCAN, PBEsol and RPBE, the cell without the defect is magnetic, which may be an artefact.", "For H as an interstitial, at the interface: the final single point at its lowest form is magnetic, which lowers it by 2.48 eV in r²SCAN, 0.07 eV in PBEsol and 0.30 eV in RPBE, and it wasn't relaxed in that state.", "For H as an interstitial, at the interface: the final single point at its highest point along [100] is magnetic, which lowers it by 2.11 eV in r²SCAN and 0.20 eV in RPBE, and it wasn't relaxed in that state.", "r²SCAN gives CoSi moments here that are probably that functional's error, and which have moved its values at such interfaces by up to about 30%. So the other methods are the better guide."]}, "run_times": ["search for forms and paths on the learned potential PET-MAD (282 atoms): 28,558 s on 16 vCPUs (AMD EPYC).", "r²SCAN relaxations of forms, paths and saddles in the DFT code, 54 runs (282 atoms): 190 to 16,902 s each on 16 vCPUs (AMD EPYC, AMD EPYC 9755, Intel Xeon 6975P-C, Intel Xeon Platinum 8375C, Intel Xeon Platinum 8488C).", "search for forms and paths on the learned potential PET-MAD, 13 runs (129 to 282 atoms): 1 to 13,258 s each on 8 vCPUs (AMD EPYC, AMD EPYC 9755, Intel Xeon).", "r²SCAN single point, with a search for lower electronic states, in the DFT code, 12 runs (129 to 282 atoms): 41 to 663 s each on one H100.", "PBEsol stresses of the perfect crystal, for its lattice, in the DFT code (8 atoms): 11 s on 16 vCPUs (AMD EPYC).", "PBEsol single point, with a search for lower electronic states, in the DFT code, 6 runs (129 to 282 atoms): 25 to 142 s each on one H100.", "RPBE stresses of the perfect crystal, for its lattice, in the DFT code (8 atoms): 11 s on 16 vCPUs (AMD EPYC).", "RPBE single point, with a search for lower electronic states, in the DFT code, 6 runs (129 to 282 atoms): 24 to 177 s each on one H100.", "r²SCAN single point, with a search for lower electronic states, in the DFT code, 2 runs (128 to 281 atoms): 40 to 598 s each on one H200.", "PBEsol single point, with a search for lower electronic states, in the DFT code, 2 runs (128 to 281 atoms): 23 to 128 s each on one H200.", "RPBE single point, with a search for lower electronic states, in the DFT code, 2 runs (128 to 281 atoms): 27 to 135 s each on one H200.", "r²SCAN relaxations of forms, paths and saddles in the DFT code, 7 runs (129 atoms): 75 to 1,711 s each on 8 vCPUs (AMD EPYC, Intel Xeon)."]}